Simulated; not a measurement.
{"formula": "CaLaMnMoO6", "space_group": "Pc", "property": "altermagnetism and spin splitting", "method": {"name": "r²SCAN+U (U = 1.7 eV on Mn and 2.7 eV on Mo)", "program": "dft", "known_error": "Its classing of a given order agreed with a second analysis for all 137 antiferromagnets in our tests, so it is as sure as the calculated order and structure."}, "notes": ["These values belong to the calculated collinear order, which may well not be the real one, and another order would have others.", "In the calculated order, spins are opposed in half of the Mn–Mo pairs at 3.96 Å and in half at 3.99 Å. The real crystal's pattern can be another.", "The remaining notes are on the crystal's structure and ground state.", "The gap in r²SCAN+U may be too narrow, but a U on Mo or W can also open a gap in a crystal that is really a metal.", "r²SCAN+U can choose the wrong magnetic order, or give one to a crystal that really has none."], "values": {"is_altermagnet": false, "largest_spin_moment_within_a_sphere_μB": 4.12, "best_other_order_less_best_altermagnet_meV_per_magnetic_atom": -5.2}, "structure": {"cell": {"a": 5.546, "b": 5.689, "c": 9.665, "beta": 124.23}, "sites": [["Ca", "2a", 0, 0.1949, 0], ["La", "2a", 0.4699, 0.2994, 0.4898], ["Mn", "2a", 0.2326, 0.2482, 0.7446], ["Mo", "2a", 0.732, 0.2486, 0.244], ["O", "2a", 0.0725, 0.0547, 0.2931], ["O", "2a", 0.3871, 0.4419, 0.1941], ["O", "2a", 0.5003, 0.0273, 0.6963], ["O", "2a", 0.5922, 0.2834, 0.003], ["O", "2a", 0.8852, 0.2127, 0.4884], ["O", "2a", 0.9619, 0.4703, 0.7984]], "relaxed_in": "r²SCAN+U (U = 1.7 eV on Mn and 2.7 eV on Mo)", "starting_structure": "a calculated one from the Alexandria database"}, "ground_state": {"method": "r²SCAN+U", "program": "dft", "energy_above_hull_meV_per_atom": 13, "magnetic_order": "antiferromagnetic"}, "notes_on_the_results": {"notes": ["It isn't an altermagnet, since a translation takes one spin's atoms to the other's, which makes the two spins' bands the same at every k-point. Of the orders that were searched, the best altermagnet lies 5.2 meV per Mn or Mo atom higher."]}}